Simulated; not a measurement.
{"formula": "YSiO2N", "space_group": "C2/c", "property": "spin–orbit splittings at the band edges", "method": {"name": "r²SCAN with spin–orbit coupling", "program": "dft", "known_error": "In our tests on 11 semiconductors with no atom heavier than tellurium, r²SCAN's split-off energies were typically 5% under the measured ones (in Carrier and Wei, arXiv:cond-mat/0403409), while its gaps are usually too narrow, and its spin splittings have had only one test against measurement (Sakano et al., arXiv:1205.3005)."}, "notes": ["The bands, and so the gap, were made self-consistent with spin–orbit coupling, with no atom moved.", "The crystal has an inversion, which with time reversal keeps every level twofold, so no band's spins are split.", "Coordinates of k are in the reciprocal axes of the conventional cell.", "The remaining notes are on the crystal's structure and ground state.", "The gap in r²SCAN is typically 20 to 30% too narrow, by our tests."], "values": {"r²SCAN_gap_without_the_coupling_eV": 4.79, "r²SCAN_gap_with_the_coupling_eV": 4.79, "valence_top_at": "zone-boundary point k = (0, 1, 0)", "conduction_bottom_at": "Γ", "valence_spin_splitting_meV": 0, "valence_spin_splitting_coefficient_α_eV_Å": 0, "conduction_spin_splitting_meV": 0, "conduction_spin_splitting_coefficient_α_eV_Å": 0}, "structure": {"cell": {"a": 7.03, "b": 12.197, "c": 18.19, "beta": 90.86}, "sites": [["Y", "4a", 0, 0, 0], ["Y", "4e", 0, 0.0084, 0.25], ["Y", "4e", 0, 0.3186, 0.25], ["Y", "4e", 0, 0.6551, 0.25], ["Y", "8f", 0.0196, 0.3344, 0.5006], ["Si", "8f", 0.0798, 0.1722, 0.6288], ["Si", "8f", 0.205, 0.2106, 0.1211], ["Si", "8f", 0.2161, 0.4562, 0.125], ["O", "8f", 0.1383, 0.1535, 0.1982], ["O", "8f", 0.1435, 0.1555, 0.042], ["O", "8f", 0.1641, 0.4841, 0.7028], ["O", "8f", 0.1663, 0.483, 0.5465], ["O", "8f", 0.1942, 0.1769, 0.708], ["O", "8f", 0.1966, 0.175, 0.5516], ["N", "8f", 0.0421, 0.0524, 0.8732], ["N", "8f", 0.0538, 0.2888, 0.8746], ["N", "8f", 0.0966, 0.3355, 0.123]], "relaxed_in": "r²SCAN", "starting_structure": "a measured one from the Crystallography Open Database"}, "ground_state": {"method": "r²SCAN", "program": "dft", "energy_above_hull_meV_per_atom": 0, "magnetic_order": "none"}, "notes_on_the_results": {"notes": ["Without the coupling, neither edge is a threefold level that lies clear of the other bands, so no split-off energy is given."]}, "run_times": {"this_property": ["r²SCAN+SOC single point with band energies (60 atoms, 12 k-points, with a search for the band edges over many further k-points): 53 s on 16 vCPUs (AMD EPYC)."]}}